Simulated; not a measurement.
{"formula": "C15H16N2O2", "space_group": "P-1", "property": "electric field gradients and quadrupole couplings", "method": {"name": "r²SCAN+rVV10", "program": "dft", "known_error": "In our tests on 74 crystals, 83 quadrupole couplings of various elements lay typically 10% from the measured ones, and within 25% four times in five, though small ones can be far off."}, "notes": ["The gradients are for atoms at rest. Vzz is the tensor's principal value of largest size. A coupling is the size of eQVzz/h, for the isotope's tabulated quadrupole moment Q (Stone, IAEA, INDC(NDS)-0833, 2021). A site's number counts its element's sites in the structure's order.", "Our tests had no ²H, and no ¹⁴N in a molecule. Where water or a CH₃, NH₃ or NH₄ group turns, a measured coupling is an average, and can be far smaller.", "The remaining notes are on the crystal's structure and ground state.", "In a crystal of molecules, the gap in r²SCAN+rVV10 was typically 35 to 45% narrower than by G₀W₀ in our tests."], "caution": "Some of these results are doubtful; see the notes after them.", "structure": {"cell": {"a": 8.503, "b": 8.923, "c": 9.106, "alpha": 75.14, "beta": 87.86, "gamma": 72.88}, "sites": [["C", "2i", -0.0002, 0.3842, 0.2702], ["C", "2i", 0.0116, 0.2534, 0.0714], ["C", "2i", 0.0678, 0.7004, 0.8017], ["C", "2i", 0.1458, 0.2103, 0.6604], ["C", "2i", 0.1548, 0.2879, 0.0249], ["C", "2i", 0.1657, 0.0648, 0.7705], ["C", "2i", 0.2215, 0.3742, 0.1032], ["C", "2i", 0.2814, 0.8731, 0.4576], ["C", "2i", 0.2817, 0.2637, 0.613], ["C", "2i", 0.3216, 0.9741, 0.8349], ["C", "2i", 0.3616, 0.6693, 0.2941], ["C", "2i", 0.3971, 0.7211, 0.5517], ["C", "2i", 0.4164, 0.7689, 0.3813], ["C", "2i", 0.4392, 0.1726, 0.6744], ["C", "2i", 0.4573, 0.0283, 0.7867], ["H", "2i", 0.0421, 0.808, 0.9925], ["H", "2i", 0.0551, 0.5716, 0.6341], ["H", "2i", 0.023, 0.2808, 0.6139], ["H", "2i", 0.0587, 0.0241, 0.8054], ["H", "2i", 0.1797, 0.7287, 0.7623], ["H", "2i", 0.1564, 0.8742, 0.4372], ["H", "2i", 0.1849, 0.4965, 0.2732], ["H", "2i", 0.2176, 0.2543, 0.9273], ["H", "2i", 0.268, 0.377, 0.5272], ["H", "2i", 0.2971, 0.9872, 0.4649], ["H", "2i", 0.3385, 0.8619, 0.9231], ["H", "2i", 0.3535, 0.6163, 0.5947], ["H", "2i", 0.391, 0.4945, 0.1115], ["H", "2i", 0.417, 0.383, 0.9717], ["H", "2i", 0.4209, 0.042, 0.1635], ["H", "2i", 0.49, 0.733, 0.6225], ["O", "2i", 0.2436, 0.6144, 0.346], ["O", "2i", 0.4354, 0.6454, 0.1759], ["N", "2i", 0.1399, 0.4205, 0.2226], ["N", "2i", 0.3597, 0.4122, 0.0651]], "relaxed_in": "r²SCAN+rVV10", "starting_structure": "a measured one from the Crystallography Open Database"}, "values": {"sites": {"C1": {"Vzz_1e21_V_per_m2": -3.17, "asymmetry": 0.66}, "C2": {"Vzz_1e21_V_per_m2": 3.93, "asymmetry": 0.11}, "C3": {"Vzz_1e21_V_per_m2": 2.09, "asymmetry": 0.2}, "C4": {"Vzz_1e21_V_per_m2": 3.14, "asymmetry": 0.04}, "C5": {"Vzz_1e21_V_per_m2": 2.06, "asymmetry": 0.6}, "C6": {"Vzz_1e21_V_per_m2": 2.73, "asymmetry": 0.24}, "C7": {"Vzz_1e21_V_per_m2": -2.68, "asymmetry": 0.95}, "C8": {"Vzz_1e21_V_per_m2": 1.92, "asymmetry": 0.2}, "C9": {"Vzz_1e21_V_per_m2": 2.97, "asymmetry": 0.1}, "C10": {"Vzz_1e21_V_per_m2": 3.05, "asymmetry": 0.08}, "C11": {"Vzz_1e21_V_per_m2": 3.79, "asymmetry": 0.32}, "C12": {"Vzz_1e21_V_per_m2": 1.93, "asymmetry": 0.13}, "C13": {"Vzz_1e21_V_per_m2": 1.78, "asymmetry": 0.87}, "C14": {"Vzz_1e21_V_per_m2": 2.83, "asymmetry": 0.42}, "C15": {"Vzz_1e21_V_per_m2": 2.86, "asymmetry": 0.15}, "H1": {"Vzz_1e21_V_per_m2": 2.84, "asymmetry": 0.03, "isotope": "2H", "quadrupole_coupling_size_MHz": 0.196, "highest_NQR_line_MHz": 0.149}, "H2": {"Vzz_1e21_V_per_m2": 2.83, "asymmetry": 0.08, "isotope": "2H", "quadrupole_coupling_size_MHz": 0.196, "highest_NQR_line_MHz": 0.151}, "H3": {"Vzz_1e21_V_per_m2": 2.79, "asymmetry": 0.06, "isotope": "2H", "quadrupole_coupling_size_MHz": 0.193, "highest_NQR_line_MHz": 0.148}, "H4": {"Vzz_1e21_V_per_m2": 2.91, "asymmetry": 0.06, "isotope": "2H", "quadrupole_coupling_size_MHz": 0.201, "highest_NQR_line_MHz": 0.154}, "H5": {"Vzz_1e21_V_per_m2": 2.89, "asymmetry": 0.08, "isotope": "2H", "quadrupole_coupling_size_MHz": 0.2, "highest_NQR_line_MHz": 0.154}, "H6": {"Vzz_1e21_V_per_m2": 2.92, "asymmetry": 0.05, "isotope": "2H", "quadrupole_coupling_size_MHz": 0.202, "highest_NQR_line_MHz": 0.154}, "H7": {"Vzz_1e21_V_per_m2": 1.58, "asymmetry": 0.31, "isotope": "2H", "quadrupole_coupling_size_MHz": 0.109, "highest_NQR_line_MHz": 0.091}, "H8": {"Vzz_1e21_V_per_m2": 2.83, "asymmetry": 0.08, "isotope": "2H", "quadrupole_coupling_size_MHz": 0.195, "highest_NQR_line_MHz": 0.15}, "H9": {"Vzz_1e21_V_per_m2": 2.74, "asymmetry": 0.06, "isotope": "2H", "quadrupole_coupling_size_MHz": 0.19, "highest_NQR_line_MHz": 0.145}, "H10": {"Vzz_1e21_V_per_m2": 2.89, "asymmetry": 0.06, "isotope": "2H", "quadrupole_coupling_size_MHz": 0.2, "highest_NQR_line_MHz": 0.153}, "H11": {"Vzz_1e21_V_per_m2": 2.8, "asymmetry": 0.07, "isotope": "2H", "quadrupole_coupling_size_MHz": 0.194, "highest_NQR_line_MHz": 0.149}, "H12": {"Vzz_1e21_V_per_m2": 2.92, "asymmetry": 0.03, "isotope": "2H", "quadrupole_coupling_size_MHz": 0.202, "highest_NQR_line_MHz": 0.153}, "H13": {"Vzz_1e21_V_per_m2": 2.53, "asymmetry": 0.26, "isotope": "2H", "quadrupole_coupling_size_MHz": 0.175, "highest_NQR_line_MHz": 0.142}, "H14": {"Vzz_1e21_V_per_m2": 3.1, "asymmetry": 0.19, "isotope": "2H", "quadrupole_coupling_size_MHz": 0.214, "highest_NQR_line_MHz": 0.171}, "H15": {"Vzz_1e21_V_per_m2": 2.88, "asymmetry": 0.06, "isotope": "2H", "quadrupole_coupling_size_MHz": 0.199, "highest_NQR_line_MHz": 0.152}, "H16": {"Vzz_1e21_V_per_m2": 2.92, "asymmetry": 0.06, "isotope": "2H", "quadrupole_coupling_size_MHz": 0.202, "highest_NQR_line_MHz": 0.154}, "O1": {"Vzz_1e21_V_per_m2": -11.2, "asymmetry": 0.85, "isotope": "17O", "quadrupole_coupling_size_MHz": 6.95, "highest_NQR_line_MHz": 1.88}, "O2": {"Vzz_1e21_V_per_m2": -12.7, "asymmetry": 0.61, "isotope": "17O", "quadrupole_coupling_size_MHz": 7.88, "highest_NQR_line_MHz": 2.22}, "N1": {"Vzz_1e21_V_per_m2": 3.84, "asymmetry": 0.56, "Vzz_axis": "at 89° to the line to its nearest atom, an H", "isotope": "14N", "quadrupole_coupling_size_MHz": 1.9, "highest_NQR_line_MHz": 1.69}, "N2": {"Vzz_1e21_V_per_m2": -6.42, "asymmetry": 0.54, "Vzz_axis": "at 85° to the line to its nearest atom, an H", "isotope": "14N", "quadrupole_coupling_size_MHz": 3.17, "highest_NQR_line_MHz": 2.81}}}, "ground_state": {"method": "r²SCAN+rVV10", "program": "dft", "energy_above_hull_meV_per_atom": 168, "magnetic_order": "none"}, "notes_on_the_results": {"notes": ["By Löwdin's projections, N1's p orbital along the axis of Vzz holds 1.17 electrons, and the two across it 1.40 each on average; N2's p orbital along the axis of Vzz holds 1.63 electrons, and the two across it 1.30 each on average. These counts move charge from anions to cations, so they compare only between sites with like neighbours, and to about 0.03 electron. In our tests such counts followed large changes of a gradient, but not always those of about 10%.", "Where the asymmetry is near 1, Vzz's sign and axis say little."]}, "run_times": {"this_property": ["r²SCAN+rVV10 single point with electric field gradients (70 atoms, 72 k-points): 31 s on 16 vCPUs (AMD EPYC).", "r²SCAN+rVV10 single point (70 atoms, 72 k-points): 41 s on 16 vCPUs (AMD EPYC).", "Together these used 19 vCPU-minutes."]}}